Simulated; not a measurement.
{"conductor": "Ru2Si (space group Pnma)", "space_group": "Pnma (62)", "shape": "a free-standing wire along [100]", "atoms_in_the_bare_cut's_repeat": "Ru8Si4", "nominal_diameter_nm_at_r²SCAN's_lattice": 0.61, "series": ["The wires of Ru2Si (space group Pnma) along [100]"], "about": "The ballistic conductance counts the channels that are open along the current, with the atoms at rest. It's the most that this perfect periodic structure could pass, with ideal contacts, and isn't a resistivity: a real line conducts far less once it's longer than a mean free path, and roughness can scatter its surface's states most.", "method": "Plane-wave PAW DFT in VASP, in r²SCAN, PBEsol and RPBE, at 450 eV, with the datasets Si and Ru_pv, about 11 Å of vacuum and no dipole correction. The structure is r²SCAN's, and in PBEsol and RPBE it's scaled evenly to that method's own bulk volume, without being relaxed again. The self-consistent run, which gives the work function, has a Gaussian smearing of 0.06 eV, and k-points that span 60 Å or more. In its fixed potential we took the bands and their slopes at 48 k-points in r²SCAN, on a mesh that is 4 times as fine near the Fermi level. Our own script then continued each level linearly across its cell of that mesh, found the chemical potential at 300 K, and averaged the number of open channels over the electrons' energies. The bulk's values are calculated likewise, along the same direction. The nominal diameter and cross-section are those of a cylinder that holds the conductor's atoms at the bulk's mean volume for an atom. The excess energy is at 0 K, over as much of the bulk crystal as its atoms make. 1 fΩ m² is 10⁻¹⁵ Ω m², and one quantum is 77.5 µS.", "structure_found_by": "Of the round cuts of about this diameter through the crystal, we took the one that breaks the fewest bonds for its girth and keeps near the formula, by a count of bonds and not by DFT. It keeps r²SCAN's bulk lattice along its axis, in the shortest repeat. PBEsol relaxed all its atoms, both as cut and from a shaken start with no symmetry. The shaken one ended no lower, to within 5 meV, so r²SCAN then relaxed the other. Longer repeats and other packings weren't searched, so it needn't be the lowest form, and a real wire might reconstruct or break up. r²SCAN's relaxation has 0.1 eV of smearing, and k-points that span 80 Å or more. With those it also tried a start with parallel moments and one with mixed signs. The cell is 0.088 eV lower with moments, so it was relaxed again with them, and the other methods start from those. Each method's final run also started from larger moments, whose state is taken, with no further relaxation, if it's over 3 meV lower. r²SCAN was also searched again with its final run's settings, from parallel and mixed moments, and the lowest settled state is taken if it's over 3 meV lower, in that method alone and with no further relaxation. Another magnetic order may be lower still.", "tests": "Our sums gave free electrons' exact conductance within 1% in one, two and three dimensions, but they can miscount at a node or a small gap, usually upwards, unless the mesh there is very fine. Several metals' bulk conductances are within about 1% of those that a second code, our DFT code, gave by another method, and CoSi's and CuAl2's within 3%. A finer mesh moved most tested bulks' by at most about 1%. In six wires, of Cu, Ru, Mo, NiAl, CoSi and NbAs, a cutoff of 600 eV, 5 Å more vacuum or denser k-points in the self-consistent run moved r²SCAN's conductance by at most 1.3%, its excess energy by 0.2% and its work function by 0.09 eV (2%). Two other settings matter more. ", "lab_check": "The conductance hasn't been checked against measurements. The work functions missed our check, on 24 clean faces of ten elements, in films of 1.5 nm or more, against Derry, Kern and Worth's recommended values (as arXiv:1902.07811 quotes them). On average r²SCAN's were 0.28 eV (5.9%) off, PBEsol's 0.20 eV (4.2%) and RPBE's 0.41 eV (8.7%), mostly too low, where our mark was 5%. Their changes between faces were 38 to 43% off, against a mark of 35%, though about 89% had the right sign.", "doubts": ["Some of these results are doubtful; see the notes after them."], "results": {"r²SCAN": {"ballistic_conductance_along": {"[100]": {"in_quanta_of_2e2_over_h": 0.295, "per_area_of_the_cross_section_per_fOhm_m2": 0.077, "the_bulk's_per_fOhm_m2": 0.501, "over_the_bulk's": 0.154, "quanta_with_the_chemical_potential_shifted_by_eV": {"-0.2": 2.66, "-0.1": 2.22, "+0.1": 1.23, "+0.2": 0.378}, "conductivity_over_the_bulk's_if_all_states_had_one_lifetime": 0.0799}}, "gap_eV": 0.14, "density_of_states_at_the_chemical_potential_per_eV_and_atom_of_the_conductor": 0.23, "the_bulk's_density_of_states": 0.721, "work_function_eV": 4.55, "excess_energy_eV_per_atom": 1.453, "excess_energy_per_nominal_surface_J_m2": 2.75, "moments_in_the_atoms'_spheres_muB": {"least": -1.26, "most": 1.26, "sum": 0.0}}, "PBEsol": {"lengths_scaled_by": 0.9958, "ballistic_conductance_along": {"[100]": {"in_quanta_of_2e2_over_h": 3.03, "per_area_of_the_cross_section_per_fOhm_m2": 0.798, "the_bulk's_per_fOhm_m2": 0.515, "over_the_bulk's": 1.55, "quanta_with_the_chemical_potential_shifted_by_eV": {"-0.2": 2.18, "-0.1": 2.69, "+0.1": 1.25, "+0.2": 1.77}, "percent_in_the_up_spin": 50, "conductivity_over_the_bulk's_if_all_states_had_one_lifetime": 0.893}}, "density_of_states_at_the_chemical_potential_per_eV_and_atom_of_the_conductor": 1.93, "the_bulk's_density_of_states": 0.737, "work_function_eV": 4.64, "excess_energy_eV_per_atom": 1.576, "excess_energy_per_nominal_surface_J_m2": 3.0, "moments_in_the_atoms'_spheres_muB": {"least": -0.55, "most": 0.55, "sum": 0.0}}, "RPBE": {"lengths_scaled_by": 1.0103, "ballistic_conductance_along": {"[100]": {"in_quanta_of_2e2_over_h": 2.57, "per_area_of_the_cross_section_per_fOhm_m2": 0.657, "the_bulk's_per_fOhm_m2": 0.5, "over_the_bulk's": 1.31, "quanta_with_the_chemical_potential_shifted_by_eV": {"-0.2": 2.31, "-0.1": 2.78, "+0.1": 1.17, "+0.2": 1.37}, "percent_in_the_up_spin": 50, "conductivity_over_the_bulk's_if_all_states_had_one_lifetime": 0.772}}, "density_of_states_at_the_chemical_potential_per_eV_and_atom_of_the_conductor": 1.73, "the_bulk's_density_of_states": 0.802, "work_function_eV": 4.43, "excess_energy_eV_per_atom": 1.272, "excess_energy_per_nominal_surface_J_m2": 2.35, "moments_in_the_atoms'_spheres_muB": {"least": -0.79, "most": 0.79, "sum": 0.01}}, "PBEsol+SOC": {"no_result": "It's magnetic in PBEsol, and we added spin–orbit coupling only where there are no moments."}}, "agreement_on_the_conductance_per_area": {"[100]": {"range_across_methods_as_percent_of_their_mean": 141, "it_is": "above the bulk's in some methods, and below it in others"}}, "inside_the_wire": {"about": "In r²SCAN.", "a_bond_joins_atoms_of_the_ideal_cut_within_A": 2.94, "percent_of_the_bulk's_bonds_lost": 40, "mean_change_in_a_bond's_length_percent": -2.6, "widest_distance_across_between_nuclei_A": 5.8, "percent_of_atoms_that_lost_a_bond": 100}, "structure_in_r²SCAN": {"repeat_A": [[5.2693, 0.0, 0.0]], "currents'_directions": {"[100]": [1.0, 0.0, 0.0]}, "atoms_A": [["Ru", 4.272, 5.208, 8.005], ["Ru", 0.998, 3.392, 6.891], ["Si", 1.631, 5.329, 8.155], ["Si", 3.638, 3.271, 6.74], ["Ru", 2.547, 5.223, 5.784], ["Ru", 2.722, 3.377, 9.111], ["Ru", 5.087, 5.255, 5.593], ["Ru", 0.183, 3.345, 9.302], ["Ru", 4.52, 1.553, 8.035], ["Ru", 0.749, 7.047, 6.861], ["Si", 1.834, 1.465, 7.992], ["Si", 3.436, 7.135, 6.904]], "their_moments_muB": [0.14, -0.14, 0.0, 0.0, -0.29, 0.29, -1.25, 1.25, 0.61, -0.61, -0.03, 0.03]}, "notes_on_the_results": {"doubts": ["It has moments in r²SCAN, unlike the bulk in these runs. r²SCAN tends to overestimate a metal's moments, so they may be too large or spurious.", "The methods differ by over half on the largest moment, which is part of their spread.", "In r²SCAN it has a gap, so only thermal carriers conduct, and their number is very unsure, as these functionals usually underestimate gaps. The work function is then counted from within that gap.", "In PBEsol and RPBE the conductance changes by over half within 0.1 eV of the chemical potential, so a small error in the levels would move it much."]}, "run_times": ["r²SCAN relaxation of a bulk crystal, in VASP, 2 runs (12 atoms): 245 to 677 s each on 16 vCPUs (AMD EPYC).", "r²SCAN bands of a bulk crystal, in VASP (12 atoms): 1,125 s on 32 vCPUs (AMD EPYC).", "PBEsol relaxation of a bulk crystal, in VASP, which ended unfinished (12 atoms): 530 s on 16 vCPUs (Intel Xeon).", "PBEsol relaxation of a bulk crystal, in VASP (12 atoms): 168 s on 16 vCPUs (AMD EPYC).", "PBEsol bands of a bulk crystal, in VASP (12 atoms): 835 s on 32 vCPUs (AMD EPYC).", "RPBE relaxation of a bulk crystal, in VASP, 2 runs (12 atoms): 125 to 547 s each on 16 vCPUs (AMD EPYC, Intel Xeon).", "RPBE bands of a bulk crystal, in VASP (12 atoms): 898 s on 32 vCPUs (Intel Xeon).", "PBEsol bands with spin–orbit coupling of a bulk crystal, in VASP (12 atoms): 3,852 s on 32 vCPUs (AMD EPYC).", "PBEsol relaxation of a wire, in VASP, which ended unfinished (12 atoms): 421 s on 32 vCPUs (AMD EPYC).", "PBEsol relaxation of a wire, in VASP, 2 runs (12 atoms): 77 to 452 s each on 32 vCPUs (AMD EPYC).", "r²SCAN relaxation of a wire, in VASP, 2 runs (12 atoms): 292 to 302 s each on 32 vCPUs (AMD EPYC).", "r²SCAN single point of a wire, in VASP, 5 runs (12 atoms): 221 to 624 s each on 32 vCPUs (AMD EPYC, Intel Xeon).", "r²SCAN relaxation of a wire, in VASP, which ended unfinished, 5 runs (12 atoms): 756 to 1,199 s each on 32 vCPUs (AMD EPYC, Intel Xeon).", "r²SCAN bands of a wire, in VASP (12 atoms): 1,128 s on 32 vCPUs (Intel Xeon).", "r²SCAN single point of a bulk crystal, in VASP (12 atoms): 686 s on 16 vCPUs (AMD EPYC).", "PBEsol bands of a wire, in VASP (12 atoms): 563 s on 32 vCPUs (Intel Xeon).", "PBEsol single point of a wire, in VASP (12 atoms): 84 s on 32 vCPUs (Intel Xeon).", "PBEsol single point of a bulk crystal, in VASP (12 atoms): 417 s on 16 vCPUs (AMD EPYC).", "RPBE bands of a wire, in VASP (12 atoms): 629 s on 32 vCPUs (AMD EPYC).", "RPBE single point of a wire, in VASP (12 atoms): 153 s on 32 vCPUs (AMD EPYC).", "RPBE single point of a bulk crystal, in VASP (12 atoms): 593 s on 16 vCPUs (AMD EPYC)."]}